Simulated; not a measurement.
{"formula": "Sr2OTe", "space_group": "P4/nmm", "property": "large polarons", "method": {"name": "r²SCAN+rVV10, by Fröhlich's model and Feynman's solution of it, from the band masses, the Born charges and the vibrations at Γ, with the response to a field in r²SCAN", "program": "dft", "known_error": "In our tests on six simple semiconductors and halides, the electrons' coupling lay within 20% of the value that follows from measurements in five (listed by Devreese, arXiv:cond-mat/0004497) and was half of it in CuCl (whose measured phonon we took from memory), and holes, edges of d or f bands and compounds of Pb, Bi or Po weren't tested."}, "notes": ["Spin–orbit coupling is left out. Where an edge is made of the levels of Te, other than s levels, it can change that carrier's mass severalfold, and the other values change with the mass.", "Masses are in electron masses, at the polar phonons' energy from each band edge, and α is the Fröhlich coupling. The model leaves out short-range forces, which can trap a carrier whatever its α.", "The remaining notes are on the crystal's structure and ground state.", "The gap in r²SCAN+rVV10 is typically 20 to 30% too narrow, by our tests.", "With spin–orbit coupling a gap in r²SCAN+rVV10 is usually too narrow, so it needn't be nearer the real one than the gap without."], "values": {"electron_frohlich_coupling": 1.71, "electron_polaron_binding_meV": 56, "electron_polaron_mass_m_e": 0.51, "hole_frohlich_coupling": 3.38, "hole_polaron_binding_meV": 114, "hole_polaron_mass_m_e": null, "mean_longitudinal_polar_phonon_meV": 32}, "structure": {"origin_choice": 2, "cell": {"a": 4.76, "c": 9.461}, "sites": [["Sr", "2a", 0.75, 0.25, 0], ["Sr", "2c", 0.25, 0.25, 0.3312], ["O", "2c", 0.25, 0.25, 0.0826], ["Te", "2c", 0.25, 0.25, 0.6928]], "relaxed_in": "r²SCAN+rVV10", "starting_structure": "a calculated one, made by putting other elements into a structure from the Materials Project or the Crystallography Open Database and relaxing it with the learned potential PET-OMat"}, "ground_state": {"method": "r²SCAN+rVV10", "program": "dft", "energy_above_hull_meV_per_atom": 1, "magnetic_order": "none"}, "notes_on_the_results": {"notes": ["ε∞ is 4.77 and ε₀ is 12.0, and 1/ε∞ − 1/ε₀, as a mean over directions, is 0.127. The longitudinal polar modes that screen most lie between 15 and 56 meV. One mean stands for them only roughly.", "Electrons, at Γ: the conductivity mass is 0.36, and α uses ⟨√m⟩² = 0.39. Summed over the polar modes, α is 1.71, and with a mean phonon of 32 meV the length √(ħ/2mω) is 17.5 Å. The polaron is bound by 55.6 meV, and its mass is 0.51. With the band's anisotropy, the coupling adds to the polaron's mass, to first order, as α = 1.89 would in a round band. By direction and band, the masses run from about 0.26 to 1.1 or more, so one mass stands for them only roughly.", "Holes, at Γ: the conductivity mass is 0.78, and α uses ⟨√m⟩² = 1.6. Summed over the polar modes, α is 3.38, and with a mean phonon of 32 meV the length √(ħ/2mω) is 8.6 Å. The polaron is bound by 114 meV, and its mass is 3.2. With the band's anisotropy, the coupling adds to the polaron's mass, to first order, as α = 6.06 would in a round band. By direction and band, the masses run from about 0.22 to 7.2 or more, so one mass stands for them only roughly. The polaron's mass counts as no value, since at so strong a coupling it rises steeply with any error in α, and the carrier may trap itself.", "Each band within 0.12 eV of an edge is calculated out to 0.4 Å⁻¹ from it, and interpolated smoothly between the calculated directions. The conductivity mass is from the carriers' mean squared speed in those bands, by Boltzmann's weights. Their kT is set to two fifths of the phonons' energy, so that a parabolic band's current would be carried at that energy.", "For the coupling and the range of masses, a band is taken as a parabola in each direction, which understates α and the polaron's mass where it flattens further out. Where it doesn't reach the phonons' energy, the parabola is fitted where it comes nearest to that, and is rough. In the coupling, a split-off band counts by its Boltzmann factor at 300 K, or is left out if it's over 0.04 eV away and flat in some direction. A polaron's mass is the conductivity mass times the factor that Feynman's whole solution gives for the ellipsoid that best fits its band."]}, "run_times": {"this_property": ["r²SCAN+rVV10 finite-difference Γ-point phonons with their ground state (8 atoms, 64 k-points): 24 s on 16 vCPUs (AMD EPYC).", "r²SCAN DFPT permittivity and Born charges with their ground state (8 atoms, 64 k-points, further k-points of its own for the field's response): 31 s on 4 vCPUs (Intel Xeon 6975P-C).", "r²SCAN+rVV10 single point with band energies (8 atoms, 75 k-points, bands at 49 k-points): 15 s on 4 vCPUs (AMD EPYC).", "r²SCAN+rVV10 single point with band energies (8 atoms, 75 k-points, bands at 169 k-points): 9 s on 4 vCPUs (Intel Xeon).", "Together these used 10 vCPU-minutes."]}}